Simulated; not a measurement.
{"formula": "Mg2Pd5In", "space_group": "Pbam", "property": "optical response and colour of a metal", "method": {"name": "r²SCAN", "program": "dft", "known_error": "In our tests on 21 metals, its reflectance near 633 nm missed the measured one by 4 percentage points in the median, but by 19 to 28 in copper, TiN and AuAl₂, and in an earlier test by 38 in VN."}, "notes": ["The spectrum is that of independent particles, without local fields or spin–orbit coupling. The free electrons' damping isn't calculated, but taken as 0.1 eV. The transitions between bands are smeared by 0.1 eV, and their lifetimes, which would smooth peaks and dips, are left out.", "A reflectance is a flat surface's at normal incidence, and the colour is that of its mirror reflection in daylight. They and ε are means over polarisations. The film is free-standing and has that mean ε, and the sunlight is AM1.5G. The sphere is far smaller than the wavelength, and a value for a range is a mean over photon energy.", "The lowest plasmon is taken as the first energy at which ε₁ rises through zero with an ε₂ under 2, or under 5 if that zero is sharp."], "structure": {"cell": {"a": 5.547, "b": 10.949, "c": 4.164}, "sites": [["Mg", "4g", 0.1846, 0.1394, 0], ["Pd", "2b", 0, 0, 0.5], ["Pd", "4g", 0.2039, 0.3846, 0], ["Pd", "4h", 0.0655, 0.7464, 0.5], ["In", "2d", 0, 0.5, 0.5]], "relaxed_in": "r²SCAN", "starting_structure": "a calculated one from the Alexandria database"}, "values": {"unscreened_plasma_energy_of_free_electrons_eV": 4.64, "least_unscreened_plasma_energy_over_polarisations_eV": 4.49, "polarisation_of_plasmon_and_onset": "none, as they are those of the mean ε", "lowest_plasmon_eV": null, "interband_onset_eV": null, "reflectance_percent": {"450 nm": 59, "550 nm": 63, "633 nm": 66, "650 nm": 67}, "permittivity_at_633_nm": {"ε1": -11, "ε2": 19}, "interband_ε2": {"0.5 eV": 26, "0.75 eV": 26, "1 eV": 36, "1.25 eV": 46, "1.5 eV": 37, "2 eV": 18, "3 eV": 8.7, "5 eV": 5.6}, "plasmonic_quality_−ε1/ε2_at_633_nm": 0.59, "colour_CIELAB": {"L*": 83, "a*": 1, "b*": 3, "C*": 3}, "sunlight_absorbed_by_an_opaque_piece_percent": 35, "daylight_through_a_10_nm_film_percent": 25, "width_of_hyperbolic_range_eV": 0.0, "absorption_of_a_small_sphere_in_water_um2_per_um3": {"400 to 700 nm": 19, "700 to 1350 nm": 3.6}, "mean_interband_ε2_from_800_to_2500_nm": 35}, "ground_state": {"method": "r²SCAN", "program": "dft", "energy_above_hull_meV_per_atom": 0, "magnetic_order": "none"}, "notes_on_the_results": {"notes": ["The free electrons' plasma energy is 4.64 eV (4.6 along a, 4.9 along b and 4.5 along c). The mean ε₁ first rises through zero at 0.82 eV, but with an ε₂ of 31 that is too damped to count as a plasmon. The mean ε has no plasmon up to 24 eV.", "Up to 8 eV, the mean ε₂ of the transitions between bands has a local peak of 46 at 1.2 eV. It is already over 1 at 0.3 eV, the lowest energy that is looked at, so no onset is given.", "At 633 nm, depending on the polarisation, it reflects 67% along a, 68% along b and 64% along c, a contrast of 4 points.", "The absorption of a small sphere of it in water has no strong, clear peak between 0.5 and 5 eV, but rises to 79 μm² per μm³ by 5 eV. The sphere's plasmon needs ε₁ near −3.5 and a small ε₂.", "From 6.76 eV to 6.98 eV, ε₁ is negative for one polarisation and positive for another, and that is the widest of several such stretches. But to count as hyperbolic it has to be larger in size than ε₂ in both, and no such range is 0.05 eV wide. Within that stretch it comes nearest at 6.88 eV, where ε is −0.24 + 3.0i along a, −0.21 + 3.0i along b and 0.09 + 3.2i along c."]}, "run_times": {"this_property": ["r²SCAN single point with independent-particle optics (16 atoms, 240 k-points, 120-point k-mesh for the optics, 252 bands, k·p interpolation between the k-points): 4.8 min on 4 vCPUs (AMD EPYC)."]}}